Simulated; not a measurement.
{"formula": "Rh2Ge3", "space_group": "C2/m", "property": "relaxed structure and formation energy", "method": {"name": "r²SCAN", "program": "dft", "known_error": "On alloys and other crystals with few anions or none in our tests, it missed measured formation enthalpies by 0.05 eV per atom and volumes by 1.5% on average."}, "notes": ["A learned potential took the relaxation's first steps, and DFT finished it. No distortion of lower symmetry was looked for, except any that an order of spins or orbitals brings, so the crystal may be unstable against one.", "The hull is built from a list of measured and predicted phases of these elements, in the same method. Most of those were relaxed by a learned potential and then loosely by DFT, which in a few left the potential's cell as it was.", "In our tests the cohesive energies of 22 transition metals missed by 0.4 eV per atom on average, and a compound carries its elements' errors in proportion.", "The states at the Fermi level are averaged over about 0.1 eV.", "A label such as Rh1 counts that element's sites, in the structure's order.", "The formation energy is relative to fcc Rh and diamond Ge.", "Our list of phases has no other structure of this formula, so none was compared."], "values": {"formation_energy_eV_per_atom": -0.394, "energy_above_hull_meV_per_atom": 53, "cohesive_energy_eV_per_atom": 4.9, "band_gap_eV": 0.0, "states_at_fermi_level_per_eV_per_atom": 0.34, "unenhanced_sommerfeld_coefficient_mJ_per_K2_per_mol_of_atoms": 0.8, "density_g_per_cm3": 8.7, "volume_Å3_per_atom": 16.18, "magnetic_order": "none", "dimensions_of_bonding": 3, "is_polar": false, "nearest_neighbours_Å": {"Rh–Ge": 2.44}, "neighbours": {"Rh1": "6 Ge at 2.44 to 2.58 Å and 3 Rh (1 at 2.98 and 2 at 2.99 Å)", "Rh2": "6 Ge at 2.48 to 2.53 Å and 3 Rh (2 at 2.94 and 1 at 2.98 Å)", "Ge1": "4 Rh (1 at 2.44, 2 at 2.49 and 1 at 2.51 Å)", "Ge2": "4 Rh (2 at 2.51, 1 at 2.53 and 1 at 2.58 Å) and 1 Ge at 2.59 Å", "Ge3": "4 Rh (2 at 2.47 and 2 at 2.48 Å) and 1 Ge at 2.48 Å"}, "lowest_mixture_of_other_formulas": [{"formula": "RhGe", "space_group": "Pnma", "share_of_atoms": 0.8, "formation_energy_eV_per_atom": -0.558, "structure_is_from": "the Materials Project"}, {"formula": "Ge", "share_of_atoms": 0.2}], "energy_above_that_mixture_meV_per_atom": 53}, "structure": {"cell": {"a": 12.516, "b": 3.362, "c": 9.13, "beta": 122.64}, "sites": [["Rh", "4i", 0.147, 0, 0.3585], ["Rh", "4i", 0.2528, 0, 0.1343], ["Ge", "4i", 0.0841, 0, 0.8153], ["Ge", "4i", 0.3845, 0, 0.4639], ["Ge", "4i", 0.3928, 0, 0.8645]], "relaxed_in": "r²SCAN", "before_relaxation": {"source": "a calculated one from the Alexandria database", "space_group": "C2/m", "cell": {"a": 12.686, "b": 3.368, "c": 9.2, "beta": 122.64}, "sites": [["Rh", "4i", 0.1479, 0, 0.3592], ["Rh", "4i", 0.2535, 0, 0.1343], ["Ge", "4i", 0.0824, 0, 0.8145], ["Ge", "4i", 0.3845, 0, 0.4632], ["Ge", "4i", 0.3927, 0, 0.8657]]}}, "notes_on_the_results": {"notes": ["The relaxed crystal is itself among the listed phases, one from Alexandria.", "No lower state came from starting with parallel spins."]}, "run_times": {"relaxation_and_ground_state": ["The learned potential PET-MAD, first guess at the structure, which DFT may not use (10 atoms): 13 s on 4 vCPUs (AMD EPYC).", "r²SCAN single point, 2 runs (10 atoms): 12 s (225 k-points, light settings) and 21 s (81 k-points, spin-polarised) on 4 vCPUs (AMD EPYC).", "r²SCAN single point, 3 runs (10 atoms): from 8 s to 22 s (both of those: 225 k-points, spin-polarised, light settings) on 16 vCPUs (AMD EPYC), summing to 40 s.", "r²SCAN relaxation (10 atoms, 240 k-points, 8 steps): 47 s on 16 vCPUs (AMD EPYC).", "r²SCAN single point with band energies (10 atoms, 288 k-points, bands at 386 k-points): 13 s on 16 vCPUs (AMD EPYC).", "Together these used 30 vCPU-minutes."]}}